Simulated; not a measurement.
{"formula": "Ba6RhPt2Au", "space_group": "R3", "property": "Bader charges", "method": {"name": "r²SCAN, with Bader's analysis of the density", "program": "our DFT code", "known_error": "In our tests on over 100 crystals, our DFT code's and VASP's mean charges of an element differed by 0.01 e in the median, and by about 0.3 e at most, in perchlorates, where our DFT code's match a calculation with all the electrons."}, "notes": ["A Bader charge is not an oxidation state: in a salt it's usually smaller, and in an alloy it also counts how the atoms share the space.", "Our own script averages the atoms' charges, and gives any maximum of the density on a bond between two like atoms of a non-metal or metalloid to those atoms.", "The values leave out spin–orbit coupling."], "caution": "Some of these results are doubtful; see the notes after them.", "values": {"mean_charges_e": null}, "structure": {"cell": {"a": 7.83, "c": 22.25}, "sites": [["Ba", "9b", 0.0008, 0.3376, 0], ["Ba", "9b", 0.034, 0.6828, 0.494], ["Rh", "3a", 0, 0, 0.742], ["Pt", "3a", 0, 0, 0.4151], ["Pt", "3a", 0, 0, 0.9207], ["Au", "3a", 0, 0, 0.2395]], "relaxed_in": "r²SCAN", "starting_structure": "a calculated one from the Alexandria database"}, "ground_state": {"method": "r²SCAN", "program": "our DFT code", "energy_above_hull_meV_per_atom": 53, "magnetic_order": "ferromagnetic", "kind_of_order_is_decided_in_this_method": false}, "notes_on_the_results": {"notes": ["A run for this analysis departs from the ground state's: a moment differs by 0.33 μB. So one of the two isn't converged, or they are in different states. For that reason its figures, which follow, don't count as the crystal's values.", "Bader charges, in e, as each element's mean: Ba +1.07, Rh −1.75, Pt −1.66 and Au −1.34.", "The atoms' regions have mean volumes, in Å³, of: Ba 35.8, Rh 43.2, Pt 44.2 and Au 47.7.", "The remaining notes are on the crystal's structure and ground state.", "The magnetic order is undecided, since no order with opposed spins was tried. DFT often gives a metal weak moments that the real one lacks, so this one's may not be real."]}, "run_times": {"this_property": ["Our DFT code, r²SCAN single point with Bader charges (10 atoms, 245 k-points, spin-polarised): 1.7 min on 16 vCPUs (AMD EPYC)."]}}